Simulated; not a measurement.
{"formula": "Cu2ZnSiS4", "space_group": "I-42m", "property": "point defect", "of": {"defect": "F on S's site"}, "method": {"name": "HSE06 supercell at one k-point, with the atoms held where r²SCAN left them after a search in PBEsol, and corrected for its size", "program": "VASP 6.6.1, with our DFT code for the band gap and the permittivities, and pydefect 0.10.1 for the correction"}, "notes": ["Charges from +1 to −3 were calculated, in a supercell of 48 atoms whose images lie 9.8 Å apart. There, at one mean-value k-point, away from Γ, VASP relaxed 19 defect structures with PBEsol, and then, with r²SCAN, the best at each charge that the defect held. A relaxation stops, often at its first step in the second functional, once it is predicted to gain under 4 meV more in the first or 8 meV in the second, and that gain is counted. One that runs out of steps may have up to 50 meV left. The size correction (after Kumagai and Oba) uses a static permittivity of 8.4 to 9.4 by axis.", "Only the nearest neighbours are listed, so longer bonds may be left out.", "The remaining notes are on the crystal's structure and ground state.", "r²SCAN puts Cu's and Ag's filled d levels too high, so such a compound's gap is typically 0.6 to 1.1 eV too narrow, and can close."], "caution": "Some of these results are doubtful; see the notes after them.", "structure": {"cell": {"a": 5.225, "c": 10.486}, "sites": [["Cu", "4d", 0, 0.5, 0.25], ["Zn", "2a", 0, 0, 0], ["Si", "2b", 0, 0, 0.5], ["S", "8i", 0.2333, 0.2333, 0.3772]], "relaxed_in": "r²SCAN", "starting_structure": "a calculated one from the Alexandria database"}, "values": {"host_band_gap_eV": 2.54, "stable_charges": [1, -1], "transition_levels": [{"charges": "+1/-1", "above_valence_band_eV": 1.81, "below_conduction_band_eV": 0.74}]}, "ground_state": {"method": "r²SCAN", "program": "our DFT code", "energy_above_hull_meV_per_atom": 0, "magnetic_order": "none"}, "notes_on_the_results": {"notes": ["VASP then ran HSE06 on four of the defect's structures and on the perfect cell, with the atoms held. Those are the states that were stable in r²SCAN or might become so, and the hybrid hasn't tested any other charge. The valence-band top is the perfect cell's highest level, moved by r²SCAN's step from its k-point to the true top, and the gap of 2.5 eV is HSE06's by our DFT code.", "As the Fermi level rises through the gap, the defect's charge goes from +1 to −1. (+1/−1) lies 1.81 eV above the valence-band top and 0.74 eV below the conduction-band bottom. It takes more than one electron at once (negative U), and there the charge 0 lies 0.70 eV higher by a hydrogen-like estimate.", "Counting from the valence-band top, the study from r²SCAN's energies, in the same gap, has (+1/−1) at 1.73 eV.", "At a charge of +1, it has 1 Si at 1.62 Å, where S had 1 Si at 2.15 Å, 2 Cu at 2.28 Å and 1 Zn at 2.35 Å (of which 2 Cu are now 3.17 to 3.22 Å away and 1 Zn is now 3.05 Å away), and lies 0.6 Å off the site. At a charge of −1, it has 1 Zn at 1.91 Å and 2 Cu at 2.25 to 2.30 Å, where S had 1 Si at 2.15 Å, 2 Cu at 2.28 Å and 1 Zn at 2.35 Å (of which 1 Si is now 3.03 Å away), and lies 1.1 Å off the site, and one Cu atom has moved 1.0 Å towards the defect's site.", "HSE06 often makes so wide a gap too narrow, by a few tenths of an eV or, in the widest, by over 2 eV, so levels may lie further from one edge or both than is given, and one just inside the true gap may be missed.", "Another form of this crystal is 4 meV per atom lower, so this one may be unstable to a distortion that this supercell can't hold."], "on_the_method": {"known_error": "Twenty donors' levels were 0.13 eV from measured ones on average, but the eight deeper than 0.1 eV were 0.3 off and the worst 1.2."}}, "run_times": {"this_property": ["Our DFT code, r²SCAN single point (8 atoms, 75 k-points): 6 s on 4 vCPUs (AMD EPYC).", "Our DFT code, HSE06 single point with band energies (8 atoms, 75 k-points, bands at 3 k-points): 46 s on 16 vCPUs (AMD EPYC).", "Our DFT code, r²SCAN single point with band energies (8 atoms, 147 k-points, bands at 4 k-points): 6 s on 4 vCPUs (AMD EPYC).", "Our DFT code, r²SCAN DFPT Γ-point phonons, permittivity and Born charges with their ground state (8 atoms, 5×5×5 k-mesh, further k-points of its own for the field's response): 24 s on 16 vCPUs (AMD EPYC).", "pydefect, finite-size charge corrections, 26 runs: 2 to 3 s each on 4 vCPUs, summing to 55 s.", "Its runs, timed or not, include those on the perfect crystal, and the semilocal search for the defect's structures."]}}